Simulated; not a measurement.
{"series": "SiH3N(CH3)2* → SiH2N(CH3)2* + H* on Mo₃Si(110)", "what_changes": "the layer that covers the face", "about": "These values are gathered from the members' own records, and the series may have further members that aren't given here. A pair of members is compared in the methods that have both. The methods disagree on it if two put it in opposite orders, each by more than any stated margin, and it's otherwise too close to tell if one is within that margin. Signs are counted likewise. A percentage is null where the mean size is within the margin. Agreement between methods doesn't show that they're right.", "quantities": [{"quantity": "the top above the free molecule, in eV", "methods_and_checks": ["Plane-wave PAW DFT. rev-vdW-DF2 made the structures and vibrations, from starts that learned potentials proposed, and r²SCAN+rVV10, optB88-vdW and RPBE are single points on those structures. optB88-vdW is close kin to rev-vdW-DF2, so their agreement shows little. RPBE has no dispersion, so it binds large fragments too weakly, to the slab and to each other. A star marks what is adsorbed. Energies are electronic, with no zero-point energy unless they say so. PET-MAD ran with D3 dispersion. A covered cell keeps its whole layer, and no barrier to getting through that is counted. Against 15 barriers of small molecules on Ru, Rh, Ir and NiAl, derived from measurements (three are those of functionals that match molecular beams, one of them RPBE), the mean absolute error was 0.41 eV (46% of the mean size) in rev-vdW-DF2, 0.50 (55%) in r²SCAN+rVV10, 0.35 (39%) in optB88-vdW and 0.16 (18%) in RPBE. On average rev-vdW-DF2 put the 7 from the gas 0.56 eV (77%) too low, the 5 splittings on the surface 0.29 eV (31%) too low and the 3 recombinations 0.28 eV (22%) too high. In rev-vdW-DF2, 29 differences between them of over 0.2 eV (0.87 on average) were 58% off, and 86% had the right sign. So rev-vdW-DF2 missed our pass mark (0.2 eV and 25%, with differences under 50% off and 85% right in sign). RPBE met it. Trends between faces are barely tested. No measured case had a halogen, a precursor or a large ligand, or was on Mo or a silicide. That check is of clean faces. Among spectators only two values were checked, water's binding among O on Ru and CO's barrier to burning among O on Rh (with 0.44 of a layer, against the measured 0.5), and the mean absolute error was 0.18 eV (20% of the mean size) in rev-vdW-DF2, 0.33 (37%) in r²SCAN+rVV10, 0.18 (21%) in optB88-vdW and 0.27 (30%) in RPBE. These are too few for a pass."], "members": [{"member": "none", "rev-vdW-DF2": -2.13, "r²SCAN+rVV10": -2.3, "optB88-vdW": -1.96, "RPBE": -0.97}, {"member": "CO*, 4 in the cell, or 3.0 a nm²", "rev-vdW-DF2": -2.17, "r²SCAN+rVV10": -2.32, "optB88-vdW": -2.02, "RPBE": -0.99}, {"member": "N(CH3)2*, 5 in the cell, or 3.7 a nm²", "note": "Its own record lists doubts. ", "rev-vdW-DF2": -1.11, "r²SCAN+rVV10": -1.31, "optB88-vdW": -1.18, "RPBE": -0.02}, {"member": "PF3*, 5 in the cell, or 3.7 a nm²", "note": "Its own record lists doubts. ", "rev-vdW-DF2": -1.28, "r²SCAN+rVV10": -1.49, "optB88-vdW": -1.2, "RPBE": 0.52}, {"member": "I*, 8 in the cell, or 5.9 a nm²", "note": "Its own record lists doubts. ", "rev-vdW-DF2": 0.56, "r²SCAN+rVV10": 0.51, "optB88-vdW": 0.72, "RPBE": 2.37}, {"member": "Br*, 10 in the cell, or 7.4 a nm²", "note": "Its own record lists doubts.", "rev-vdW-DF2": 0.44, "r²SCAN+rVV10": 0.42, "optB88-vdW": 0.64, "RPBE": 2.46}, {"member": "Cl*, 12 in the cell, or 8.9 a nm²", "note": "Its own record lists doubts. ", "rev-vdW-DF2": 1.18, "r²SCAN+rVV10": 1.17, "optB88-vdW": 1.3, "RPBE": 2.98}, {"member": "Si*, 12 in the cell, or 8.9 a nm²", "rev-vdW-DF2": -0.45, "r²SCAN+rVV10": -0.73, "optB88-vdW": -0.39, "RPBE": 0.56}, {"member": "F*, 20 in the cell, or 14.8 a nm²", "note": "The saddle's mode hardly changes the reacting Si–H distance, so it's mainly another motion, such as a turn, a slide or an approach to the slab. Its own record lists doubts. ", "r²SCAN+rVV10": 0.12, "optB88-vdW": 0.24, "RPBE": 1.63}, {"member": "O*, 22 in the cell, or 16.3 a nm²", "note": "Its own record lists doubts. ", "rev-vdW-DF2": -0.88, "r²SCAN+rVV10": -1.04, "optB88-vdW": -1.29, "RPBE": 0.51}, {"member": "Mo*, 24 in the cell, or 17.7 a nm²", "note": "The saddle's mode hardly changes the reacting Si–H distance, so it's mainly another motion, such as a turn, a slide or an approach to the slab. Its own record lists doubts.", "rev-vdW-DF2": -3.15, "r²SCAN+rVV10": -3.53, "optB88-vdW": -2.98, "RPBE": -1.93}]}]}